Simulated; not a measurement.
{"formula": "LaAg5F8", "space_group": "I-4m2", "property": "piezoelectric response", "method": {"name": "r²SCAN, from the Berry phases and stresses of strained cells, the Born charges and the vibrations at Γ, at 0 K", "program": "dft", "known_error": "In our tests of r²SCAN on three crystals like wurtzite, d₃₃ was 2 to 20% from the measured one, and a soft crystal's coefficients, or those whose electrons' and atoms' parts largely cancel, can be much further off."}, "notes": ["The remaining notes are on the crystal's structure and ground state.", "r²SCAN puts Cu's and Ag's filled d levels too high, so such a compound's gap is typically 1 to 2 eV too narrow, and can close."], "caution": "Some of these results are doubtful; see the notes after them.", "values": {"largest_longitudinal_e_C_per_m2": null, "largest_longitudinal_d_pC_per_N": null, "largest_shear_d_pC_per_N": null, "size_of_hydrostatic_d_pC_per_N": null, "largest_longitudinal_g_mV_m_per_N": null, "largest_thickness_coupling_k2_percent": null, "largest_shear_thickness_coupling_k2_percent": null, "largest_clamped_film_e31f_C_per_m2": null, "largest_harvesting_figure_GPa": null, "e_C_per_m2": null, "d_pC_per_N": null}, "structure": {"cell": {"a": 7.572, "c": 7.46}, "sites": [["Ag", "2a", 0, 0, 0], ["Ag", "8i", 0.2474, 0, 0.3272], ["La", "2c", 0, 0.5, 0.25], ["F", "8i", 0.2014, 0, 0.6492], ["F", "8i", 0.3133, 0, 0.0197]], "relaxed_in": "r²SCAN", "starting_structure": "a calculated one from the Alexandria database"}, "ground_state": {"method": "r²SCAN", "program": "dft", "energy_above_hull_meV_per_atom": 41, "magnetic_order": "none"}, "notes_on_the_results": {"notes": ["No reliable coefficients were found. The lowest vibration at Γ has a frequency of 10i cm⁻¹, which is within its error of zero, so the calculation can't tell whether the crystal would distort. That vibration's kinetic energy is 86% Ag and 14% F."]}, "run_times": {"this_property": ["r²SCAN DFPT Γ-point phonons, permittivity and Born charges with their ground state (14 atoms, 5×5×5 k-mesh, further k-points of its own for the field's response): 5.0 min on 4 vCPUs (Intel Xeon 6975P-C)."]}}